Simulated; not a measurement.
{"formula": "SnNb2O6", "space_group": "C2/c", "property": "doping limits", "method": {"name": "r²SCAN supercells of the charged native defects, at one k-point, corrected for their size, and set against HSE06's band edges", "program": "VASP 6.6.1, with our DFT code for the band edges and the permittivity, and pydefect 0.10.1 for the correction", "known_error": "Where two crystals' limits differed by 0.75 eV or more, the one with the lower value had reached the higher measured carrier density in 26 of 26 p-type pairs, mostly against three oxides, and 36 of 47 n-type ones, and in wide gaps the limits can be too hopeful by 0.7 eV or more."}, "notes": ["A limit is the Fermi level at which the first of these native defects costs nothing, and says nothing of whether a dopant dissolves or is shallow.", "The remaining notes are on the crystal's structure and ground state.", "The gap in r²SCAN is typically 20 to 30% too narrow, by our tests."], "values": {"host_band_gap_eV": 2.5, "p_type_limit_above_valence_band_eV": null, "n_type_limit_below_conduction_band_eV": 0.35, "growth_for_these_limits": "the best for each doping"}, "structure": {"cell": {"a": 17.168, "b": 4.892, "c": 5.586, "beta": 91.4}, "sites": [["Sn", "4e", 0, 0.2273, 0.25], ["Nb", "8f", 0.1699, 0.2407, 0.6749], ["O", "8f", 0.0729, 0.0804, 0.5931], ["O", "8f", 0.1435, 0.4605, 0.9267], ["O", "8f", 0.2192, 0.0607, 0.3508]], "relaxed_in": "r²SCAN", "starting_structure": "a measured one from the Crystallography Open Database"}, "ground_state": {"method": "r²SCAN", "program": "our DFT code", "energy_above_hull_meV_per_atom": 0, "magnetic_order": "none"}, "notes_on_the_results": {"notes": ["The limits are from vacancies of Sn, Nb and O; interstitial Sn, Nb and O; the antisites O on Nb, O on Sn, Nb on O, Nb on Sn, Sn on O and Sn on Nb. Net charges are in brackets, with any spin. With its electrons paired, each is taken at its usual charges, or, if it has none, at growing charges of both signs, up to one that is too great for it, and beyond 4 only as far as its ions' full charges lead. Unpaired electrons are tried where one of those states has a level for them. A listed state needn't be the defect's stable one anywhere in the gap, and at a high charge may include carriers that the host traps beside it. The supercell has 72 atoms, and its images lie 10.4 Å apart. There, at one mean-value k-point, away from Γ, VASP relaxed 96 defect structures with PBEsol, and then, with r²SCAN, each defect's best at each charge that it held. A relaxation stops, often at its first step in the second functional, once it is predicted to gain under 4 meV more in the first or 8 meV in the second, and that gain is counted. One that runs out of steps may have up to 50 meV left. The size correction (after Kumagai and Oba) uses a static permittivity of 20 to over 200 by axis.", "Aligned by the mean electrostatic potential, HSE06's valence-band top lies 0.28 eV below r²SCAN's, and its conduction-band bottom 0.34 eV above r²SCAN's, whose gap is 1.89 eV with the supercell's settings. These values leave out spin–orbit coupling, which hardly changes the ground state's gap. HSE06 can make a gap this wide too narrow, and both limits too hopeful. In our tests the limits were up to 0.7 eV too hopeful in main-group oxides and nitrides, and the gaps fell shortest in salts, while those of titanates and a tantalate were about right. The chemical potentials are bounded by the crystal's competing phases, calculated in our DFT code with r²SCAN at 0 K, and by O₂ at 1000 K and 1 bar, with free energies from CODATA and the NIST-JANAF tables. Any lower form of its own formula is ignored.", "p-type limit: not settled, since the whole cell rearranged around one form of Nb on O (7+), which might pin first. The structures that did settle put it at 0.81 eV or more, counted from the valence-band top into the gap. With the Fermi level at that value, interstitial Sn (4+) costs nothing. This is with chemical potentials, counted from the elements at 0 K, of −0.51 eV for Sn, −3.74 eV for Nb and −2.55 eV for O, in equilibrium with solid Nb₂O₅ from the Materials Project and solid SnO₂ from the Materials Project.", "In that growth, with the Fermi level at the valence-band top, the formation energies, in the order in which the donors would pin it, are −3.24 eV for interstitial Sn (4+), −3.18 eV for interstitial Nb (5+), −1.72 eV for interstitial Sn (3+, spin 1/2), −1.87 eV for Sn on O (4+), −1.65 eV for interstitial Nb (4+, spin 1/2), −0.81 eV for the O vacancy (2+), −2.60 eV for Nb on O (7+), −1.00 eV for Nb on Sn (3+), −1.43 eV for Nb on O (6+, spin 1/2), −0.24 eV for interstitial Sn (2+), −0.49 eV for Nb on O (5+), 0.29 eV for Sn on O (3+, spin 1/2), 0.21 eV for Nb on Sn (2+, spin 1/2), 0.84 eV for Nb on O (4+, spin 1/2), 2.72 eV for Nb on O (3+), 2.37 eV for Sn on O (2+), 4.79 eV for Nb on O (2+, spin 1/2), 6.97 eV for O on Sn (2+), 6.36 eV for Nb on O (+), 7.02 eV for O on Sn (+, spin 1/2) and 9.29 eV for O on Nb (+). For a lower form of O on Nb (+) and O on Nb (3+) there is only a rough estimate from PBEsol, by which each would pin the Fermi level later. Interstitial Sn (4+) has 4 O at 2.07 to 2.20 Å, and one Sn atom has moved 1.2 Å away from it.", "n-type limit: 0.35 eV, counted from the conduction-band bottom into the gap. With the Fermi level there, the Sn vacancy (2−) costs nothing. This is in the growth that favours n-type doping most, with chemical potentials, counted from the elements at 0 K, of 0.00 eV for Sn, −2.46 eV for Nb and −3.06 eV for O, in equilibrium with elemental Sn and solid Nb₂O₅ from the Materials Project.", "In that growth, with the Fermi level at the conduction-band bottom, the formation energies, in the order in which the acceptors would pin it, are −0.69 eV for the Sn vacancy (2−), −0.30 eV for Sn on Nb (−), −0.54 eV for the Nb vacancy (5−), −0.41 eV for O on Sn (4−), 0.45 eV for interstitial O (2−), 1.13 eV for the Nb vacancy (4−, spin 1/2), 3.44 eV for O on Nb (5−), 5.02 eV for O on Nb (4−, spin 1/2), 3.51 eV for O on Sn (2−), 7.26 eV for O on Nb (3−), 7.85 eV for O on Nb (2−, spin 1/2), 5.65 eV for O on Sn (−, spin 1/2), 6.68 eV for Nb on O (−) and 9.27 eV for O on Nb (−). Around the Sn vacancy (2−), its 4 nearest O (at first 2.16 to 2.37 Å away) move about 0.1 Å outwards.", "O on Sn (4+) and O on Sn (3+) are left out, since each doesn't hold that charge here, and takes electrons from the valence band or from distant atoms. O on Nb (7−), O on Nb (6−), Nb on O (3−), Nb on O (2−), Sn on O (2−), Sn on O (−), Sn on Nb (3−) and Sn on Nb (2−) are left out, since each doesn't hold that charge here, and gives electrons to the conduction band or to distant atoms. Whether a defect holds a charge was tested only in PBEsol or r²SCAN, so a state that is left out might be held with the Fermi level between r²SCAN's band edge and HSE06's. A hole or an electron in a wide orbital that is made of a band's own states is taken to move with that band's edge from r²SCAN to HSE06. The formation energies above include that change, which is 0.55 eV for O on Sn (2+), 0.28 eV for O on Sn (+, spin 1/2), 0.68 eV for Sn on O (2+), 0.34 eV for Sn on O (3+, spin 1/2), 0.28 eV for O on Sn (−, spin 1/2) and 0.68 eV for Nb on O (−)."]}, "run_times": {"this_property": ["Our DFT code, r²SCAN single point (18 atoms, 36 k-points): 10 s on 4 vCPUs (Intel Xeon Platinum 8488C).", "Our DFT code, HSE06 single point with band energies (18 atoms, 36 k-points, bands at 3 k-points): 58 s on 16 vCPUs (AMD EPYC).", "Our DFT code, r²SCAN single point with band energies (18 atoms, 100 k-points, bands at 4 k-points): 18 s on 4 vCPUs (AMD EPYC 9R45).", "Our DFT code, r²SCAN DFPT Γ-point phonons, permittivity and Born charges with their ground state (18 atoms, 72 k-points, 72-point k-mesh for the density and further k-points of its own for the field's response): 53 s on 16 vCPUs (Intel Xeon).", "Our DFT code, r²SCAN DFPT Γ-point phonons with their ground state (18 atoms, 270 k-points): 3.0 min on 16 vCPUs (Intel Xeon).", "pydefect, finite-size charge corrections, 133 runs: 2 to 4 s each on 4 vCPUs (Intel Xeon), summing to 5.3 min.", "Its runs, timed or not, include those on the perfect crystal, and any on an element, but not those behind its hull of competing phases."]}}